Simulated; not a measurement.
{"material": "amorphous SiO₂/largely crystalline HfO₂ with an oxide layer of 75% Al and 25% Y", "family": "dipole layers between amorphous silica and largely crystalline hafnia", "design": {"dopant": "Al", "codopant": "Y", "share": 25}, "added_cations_1e14_per_cm2": {"Al": 5.44, "Y": 1.81}, "method": "Learned potentials made this structure. NEP89 quenched the two films, and PET-MAD relaxed them, and then, with every mass set to 25 u, melted the middle of the stack at 5000 K, held it at 3200 K for 4.5 ps, cooled it to 1400 K in 9 ps and then to 100 K, and relaxed it. r²SCAN at 500 eV (PAW, Γ point, dipole correction) then relaxed it for up to 12 steps, towards 0.12 eV/Å. Atoms tagged 0 stayed where the potentials put them, and those tagged 2 moved as one body. The undoped stacks' and crystalline oxides' values were calculated beforehand in the DFT code, with the same PAW files. A threshold shift is the vacuum step of a blank, which is the same stack with a layer of HfO₂, less this stack's.", "check_against_measurements": "This method missed its check: for six elements, differences between mean shifts were 0.32 V off, where 0.25 was allowed and predicting no change gives 0.44. That supports a large change's direction, and not its size. The other quantities are unchecked. Measured with Al alone, in other stacks: +40 mV for each 10¹⁴/cm² (Suarez-Segovia et al., IEEE Electron Device Letters), and +0.12 V for 0.56 nm of its oxide (Zheng et al., IEEE Transactions on Electron Devices, 2022). Measured with Y alone, in other stacks: −0.14 V for 0.1 nm of its oxide, and −0.22 V for 0.7 nm (Zheng et al., IEEE Transactions on Electron Devices, 2022).", "limits": "There is no silicon channel, gate metal or fixed charge, and the layer was put at the interface by hand. The potentials have no explicit long-range electrostatics. PET-MAD's energies favour large dipoles more than r²SCAN's do, so it probably exaggerates differences between layers. The slab's free faces can set its gap. The melt's height is fixed by an assumed volume for each oxide, which the added thickness mostly repeats.", "note": "This is one small glass. Its step scatters from glass to glass by 0.6 to 1.2 V, depending on the layer, so only the mean of many is a prediction. A state's shares are as the DFT code divides it among the atoms, and another division would give other shares.", "zero_of_the_shifts": "The blank only adds HfO₂ to HfO₂, which should shift nothing, yet its vacuum step lies 0.26 ± 0.05 V from that of the stack with no layer, for an unknown cause. So the zero of these shifts is unsure by about that much, and those from the blank were mostly more negative than the measured ones. This layer's mean shift is negative from the blank and positive from the stack with no layer, so the calculation doesn't show which way it moves a threshold.", "threshold_shift_of_all_cells_V": {"mean": -0.074, "standard_error": 0.081, "cells": 128, "mean_from_the_stack_with_no_layer": 0.19}, "r2SCAN": {"vacuum_step_hafnia_less_silica_eV": -1.95, "slab_gap_eV": 3.777, "highest_filled_state_shares": {"Si": 0.04, "O": 0.95, "Hf": 0.0, "Al": 0.0, "Y": 0.01}, "lowest_empty_state_shares": {"Si": 0.0, "O": 0.42, "Hf": 0.57, "Al": 0.01, "Y": 0.0}, "threshold_shift_V": 0.577, "largest_force_left_eV_per_angstrom": 0.087, "dopants": {"Al": {"effective_coordination_number": 4.13, "oxygen_bond_angstrom": 1.794, "share_of_its_oxygens_on_Si": 0.36, "share_of_its_oxygens_on_Hf": 0.77}, "Y": {"effective_coordination_number": 4.03, "oxygen_bond_angstrom": 2.174, "share_of_its_oxygens_on_Si": 1.0, "share_of_its_oxygens_on_Hf": 0.12}}, "Si_O_Si_bridges": 40, "oxygens_on_one_Si": 16, "O_O_bonds": 0}, "structure_from_the_learned_potentials": {"cell_angstrom": [10.5, 10.5, 29.0], "elements": "Si Si Si O Si O Si O O O O Si Si Si Si O O Si O Si Si O O Si O Si O O Si O O Si O Si O Si Si O Si Si Si O O O O O O O O Si O O O O Si O O O O O O O O O O O O O O O O O O Hf Hf O O O O O O O O O Hf O O O O O O O O Hf O O O Hf O Hf O O Hf O Hf Hf Hf O O O Hf O O Hf Hf O O Hf O O Hf Hf O O O Hf Hf O O Hf Hf O Hf O O O O Hf Hf O O Hf O O O O O O O O Al Al Y Y O Al O O Al O O O Al Al", "tags": "10111100011101110101110110100110100001000111000001010100100100000101011121111211211122212221211122121122112222222211222211212111121121211212122111111111111111111111", "positions_angstrom": [[6.257, 8.695, 14.549], [4.583, 10.281, 6.349], [4.47, 6.033, 10.819], [0.91, 0.793, 11.394], [8.907, 1.996, 14.86], [8.37, 4.13, 10.306], [7.96, 3.932, 8.734], [3.571, 0.845, 5.591], [2.392, 4.998, 7.853], [0.645, 4.601, 14.488], [5.718, 6.649, 9.937], [7.697, 6.184, 13.911], [2.43, 1.911, 6.108], [1.137, 3.318, 15.375], [4.905, 2.809, 10.77], [3.014, 0.564, 9.962], [4.439, 0.126, 7.952], [1.06, 5.262, 12.976], [9.932, 1.533, 7.607], [8.869, 5.301, 11.324], [10.077, 10.396, 10.975], [6.067, 9.984, 13.644], [4.771, 2.489, 9.13], [2.542, 0.692, 11.481], [4.743, 4.394, 11.022], [3.667, 1.329, 8.753], [3.153, 6.28, 9.916], [2.744, 3.464, 5.68], [8.448, 7.494, 6.906], [9.174, 6.689, 14.361], [1.311, 6.78, 13.563], [3.612, 7.319, 6.636], [4.754, 8.197, 15.074], [7.721, 10.218, 6.167], [0.664, 5.128, 5.987], [2.115, 6.365, 8.684], [6.062, 6.389, 8.374], [8.73, 2.4, 13.355], [2.249, 4.91, 6.228], [8.604, 1.15, 8.461], [9.87, 1.815, 6.003], [2.388, 4.513, 12.591], [0.017, 8.991, 10.231], [8.943, 6.762, 10.591], [9.361, 3.34, 5.666], [0.924, 1.578, 5.538], [7.606, 2.42, 8.276], [9.434, 7.773, 8.183], [8.337, 8.736, 5.865], [10.01, 7.556, 9.657], [4.711, 6.505, 7.514], [6.115, 2.033, 11.388], [7.852, 10.403, 7.78], [9.134, 10.068, 12.194], [9.651, 4.77, 6.41], [9.295, 4.494, 7.982], [0.718, 6.513, 9.44], [6.132, 10.405, 5.822], [3.072, 6.178, 5.58], [7.807, 5.349, 12.535], [4.128, 8.732, 6.05], [7.008, 7.414, 7.599], [8.808, 6.131, 6.075], [6.715, 4.896, 8.364], [2.352, 7.602, 7.646], [10.422, 2.211, 15.586], [8.712, 0.802, 5.424], [3.004, 9.955, 12.328], [2.51, 1.845, 7.735], [9.106, 0.806, 9.958], [4.266, 6.788, 12.2], [10.364, 5.039, 11.939], [8.551, 1.727, 23.503], [3.077, 7.026, 19.473], [0.06, 8.627, 18.241], [8.581, 0.438, 15.011], [7.142, 8.794, 15.891], [8.521, 3.478, 21.548], [4.363, 6.85, 17.809], [5.242, 1.605, 15.953], [0.866, 8.713, 23.576], [4.213, 1.656, 19.921], [0.921, 6.85, 17.66], [1.917, 8.734, 19.333], [4.676, 5.215, 22.033], [8.555, 8.72, 23.512], [8.518, 10.467, 21.556], [6.888, 5.647, 19.514], [5.795, 3.469, 21.736], [3.305, 1.72, 23.515], [8.524, 6.978, 21.547], [2.662, 1.59, 17.978], [0.551, 6.972, 21.747], [3.229, 3.387, 19.275], [1.425, 3.755, 16.887], [2.428, 10.445, 14.929], [3.307, 8.711, 23.503], [7.265, 6.969, 23.129], [9.634, 8.75, 19.988], [9.931, 5.224, 22.034], [7.228, 1.96, 19.459], [10.23, 8.733, 15.841], [7.26, 3.473, 23.129], [3.272, 6.949, 21.555], [7.955, 7.379, 19.561], [3.366, 10.298, 19.368], [9.931, 8.718, 22.046], [3.266, 10.472, 21.558], [3.266, 3.46, 21.549], [3.305, 5.206, 23.509], [9.932, 1.721, 22.041], [0.864, 1.722, 23.571], [0.862, 5.221, 23.567], [7.263, 10.471, 23.137], [0.258, 6.71, 15.469], [4.81, 3.774, 14.2], [0.543, 3.471, 21.75], [2.016, 10.467, 23.146], [6.116, 8.716, 23.56], [0.544, 10.468, 21.763], [7.963, 3.802, 19.446], [3.456, 0.967, 16.241], [6.11, 5.22, 23.558], [1.225, 3.085, 19.281], [8.552, 5.228, 23.499], [0.388, 4.92, 18.342], [8.107, 0.196, 19.518], [4.452, 3.967, 17.56], [9.01, 10.326, 17.727], [2.015, 6.963, 23.139], [5.709, 3.479, 15.876], [4.384, 8.712, 19.947], [4.674, 1.72, 22.038], [6.889, 4.421, 17.538], [6.112, 1.726, 23.562], [9.372, 3.311, 18.063], [6.987, 9.053, 19.498], [4.683, 8.715, 22.036], [0.339, 1.764, 18.101], [5.79, 10.47, 21.752], [9.95, 1.25, 19.794], [2.015, 3.467, 23.137], [5.797, 6.965, 21.738], [2.465, 2.621, 14.744], [7.152, 5.258, 15.158], [3.891, 9.754, 17.37], [9.56, 5.224, 19.859], [6.774, 7.456, 13.637], [4.441, 5.148, 19.884], [9.762, 5.317, 16.57], [5.437, 5.319, 18.385], [3.912, 8.112, 16.589], [7.443, 0.783, 12.59], [3.221, 8.156, 13.372], [8.878, 7.533, 17.873], [1.339, 9.508, 15.83], [7.867, 2.886, 15.783], [1.032, 10.322, 17.379], [3.398, 3.321, 13.309], [3.472, 2.161, 11.844], [2.067, 5.328, 19.404], [2.261, 7.962, 15.792], [8.247, 4.525, 16.381], [8.607, 9.626, 16.131]]}, "structure_after_r2SCAN": {"cell_angstrom": [10.5, 10.5, 29.0], "elements": "Si Si Si O Si O Si O O O O Si Si Si Si O O Si O Si Si O O Si O Si O O Si O O Si O Si O Si Si O Si Si Si O O O O O O O O Si O O O O Si O O O O O O O O O O O O O O O O O O Hf Hf O O O O O O O O O Hf O O O O O O O O Hf O O O Hf O Hf O O Hf O Hf Hf Hf O O O Hf O O Hf Hf O O Hf O O Hf Hf O O O Hf Hf O O Hf Hf O Hf O O O O Hf Hf O O Hf O O O O O O O O Al Al Y Y O Al O O Al O O O Al Al", "tags": "10111100011101110101110110100110100001000111000001010100100100000101011121111211211122212221211122121122112222222211222211212111121121211212122111111111111111111111", "positions_angstrom": [[6.044, 8.825, 14.514], [4.583, 10.281, 6.349], [4.455, 6.061, 10.814], [0.884, 0.835, 11.343], [8.769, 2.163, 14.862], [8.298, 4.136, 10.311], [7.96, 3.932, 8.734], [3.571, 0.845, 5.591], [2.392, 4.998, 7.853], [0.416, 4.748, 14.426], [5.717, 6.653, 9.941], [7.501, 6.284, 13.839], [2.43, 1.911, 6.108], [0.98, 3.592, 15.427], [4.861, 2.844, 10.768], [3.047, 0.579, 9.99], [4.439, 0.126, 7.952], [0.89, 5.325, 12.91], [9.932, 1.533, 7.607], [8.725, 5.358, 11.288], [10.06, 10.413, 10.977], [6.032, 10.102, 13.58], [4.771, 2.489, 9.13], [2.506, 0.751, 11.48], [4.677, 4.422, 11.026], [3.667, 1.329, 8.753], [3.15, 6.306, 9.907], [2.744, 3.464, 5.68], [8.448, 7.494, 6.906], [8.981, 6.89, 14.166], [1.131, 6.863, 13.434], [3.612, 7.319, 6.636], [4.494, 8.439, 15.015], [7.721, 10.218, 6.167], [0.664, 5.128, 5.987], [2.115, 6.365, 8.684], [6.062, 6.389, 8.374], [8.68, 2.562, 13.353], [2.249, 4.91, 6.228], [8.604, 1.15, 8.461], [9.87, 1.815, 6.003], [2.22, 4.576, 12.546], [-0.01, 8.999, 10.249], [8.878, 6.799, 10.542], [9.361, 3.34, 5.666], [0.924, 1.578, 5.538], [7.606, 2.42, 8.276], [9.434, 7.773, 8.183], [8.337, 8.736, 5.865], [10.0, 7.566, 9.652], [4.711, 6.505, 7.514], [6.055, 2.083, 11.424], [7.852, 10.403, 7.78], [9.15, 10.121, 12.23], [9.651, 4.77, 6.41], [9.295, 4.494, 7.982], [0.72, 6.529, 9.459], [6.132, 10.405, 5.822], [3.072, 6.178, 5.58], [7.608, 5.477, 12.443], [4.128, 8.732, 6.05], [7.008, 7.414, 7.599], [8.808, 6.131, 6.075], [6.715, 4.896, 8.364], [2.352, 7.602, 7.646], [10.245, 2.484, 15.705], [8.712, 0.802, 5.424], [2.946, 10.029, 12.366], [2.51, 1.845, 7.735], [9.069, 0.809, 9.97], [4.205, 6.823, 12.186], [10.196, 5.056, 11.907], [8.052, 1.978, 23.412], [2.553, 7.235, 19.342], [-0.298, 8.845, 18.265], [8.52, 0.586, 14.963], [6.902, 8.941, 15.872], [8.022, 3.728, 21.458], [3.965, 7.047, 17.717], [4.962, 1.749, 15.951], [0.368, 8.964, 23.486], [3.725, 1.897, 19.83], [0.786, 7.128, 17.895], [1.443, 9.047, 19.443], [4.176, 5.466, 21.942], [8.056, 8.97, 23.422], [8.019, 10.717, 21.466], [6.452, 5.865, 19.434], [5.296, 3.719, 21.646], [2.806, 1.97, 23.424], [8.025, 7.228, 21.456], [2.234, 1.861, 17.806], [0.052, 7.222, 21.656], [2.812, 3.626, 19.151], [1.286, 4.269, 16.835], [2.032, 10.678, 14.899], [2.808, 8.961, 23.412], [6.766, 7.219, 23.038], [9.127, 9.042, 19.922], [9.432, 5.474, 21.943], [6.806, 2.199, 19.312], [9.946, 8.852, 15.867], [6.761, 3.724, 23.038], [2.773, 7.199, 21.464], [7.513, 7.608, 19.459], [2.905, 10.504, 19.287], [9.432, 8.969, 21.955], [2.767, 10.723, 21.467], [2.768, 3.71, 21.458], [2.806, 5.457, 23.418], [9.433, 1.971, 21.95], [0.365, 1.972, 23.48], [0.363, 5.472, 23.476], [6.764, 10.721, 23.046], [0.012, 6.885, 15.294], [4.626, 3.934, 14.185], [0.044, 3.721, 21.66], [1.517, 10.717, 23.056], [5.617, 8.967, 23.47], [0.046, 10.719, 21.672], [7.557, 4.038, 19.343], [3.127, 1.186, 16.158], [5.611, 5.47, 23.467], [0.782, 3.29, 19.139], [8.053, 5.478, 23.409], [0.048, 5.17, 18.334], [7.653, 0.412, 19.413], [4.172, 4.142, 17.489], [8.666, 10.552, 17.668], [1.516, 7.213, 23.049], [5.516, 3.598, 15.853], [3.917, 8.928, 19.848], [4.176, 1.971, 21.948], [6.61, 4.641, 17.451], [5.614, 1.976, 23.471], [8.999, 3.616, 17.905], [6.538, 9.274, 19.301], [4.184, 8.965, 21.945], [-0.095, 1.93, 18.024], [5.291, 10.72, 21.662], [9.465, 1.536, 19.718], [1.516, 3.717, 23.047], [5.298, 7.216, 21.647], [2.272, 2.84, 14.783], [7.074, 5.313, 15.072], [3.462, 9.935, 17.297], [9.126, 5.443, 19.788], [6.495, 7.512, 13.68], [4.001, 5.385, 19.769], [9.528, 5.613, 16.488], [5.028, 5.544, 18.297], [3.594, 8.318, 16.504], [7.453, 0.866, 12.558], [3.043, 8.161, 13.27], [8.599, 7.662, 17.873], [1.033, 9.675, 15.822], [7.654, 2.962, 15.767], [0.683, 10.491, 17.379], [3.252, 3.425, 13.281], [3.391, 2.224, 11.86], [1.636, 5.472, 19.532], [1.952, 8.121, 15.703], [8.085, 4.618, 16.398], [8.357, 9.79, 16.084]]}, "run_times": ["melt and quench of 2 cells with the learned potential PET-MAD, 64 runs (164 atoms): 2,008 to 5,995 s each on 4 vCPUs (AMD EPYC, Intel Xeon).", "r²SCAN relaxation, 128 runs (164 atoms): 88 to 833 s each on 16 vCPUs (AMD EPYC, Intel Xeon).", "HSE06 single point, 4 runs (164 atoms): 411 to 614 s each on 16 vCPUs (AMD EPYC)."]}